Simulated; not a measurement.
{"formula": "LaGaSe2", "space_group": "Cm", "property": "band gap under pressure", "method": {"name": "r²SCAN+rVV10, from cells of slightly less and more volume with the shape and atoms relaxed, at 0 K", "program": "dft", "known_error": "In our tests of r²SCAN on nine mostly stiff crystals without moments, the gap's dE/d ln V was on average 1.0 eV from the measured one and its dE/dP 7 meV per GPa, though a soft crystal's error per GPa can be many times that."}, "caution": "The crystal's structure or ground state is in some doubt; see the notes after the results.", "structure": {"cell": {"a": 8.378, "b": 8.583, "c": 5.889, "beta": 110.98}, "sites": [["La", "4b", 0, 0.2485, 0], ["Ga", "2a", 0.0628, 0, 0.4199], ["Ga", "2a", 0.6527, 0, 0.413], ["Se", "2a", 0.2163, 0, 0.8639], ["Se", "2a", 0.7129, 0, 0.8549], ["Se", "4b", 0.3564, 0.2606, 0.4234]], "relaxed_in": "r²SCAN+rVV10", "starting_structure": "a calculated one from the Alexandria database"}, "values": {"gap_slope_with_pressure_meV_per_GPa": -29.7, "gap_slope_with_log_volume_eV": 1.84, "least_direct_gap_slope_with_log_volume_eV": 2.5, "hydrostatic_bulk_modulus_GPa": 62.0}, "ground_state": {"method": "r²SCAN+rVV10", "program": "dft", "energy_above_hull_meV_per_atom": 31, "band_gap_eV": 0.75, "magnetic_order": "none"}, "notes_on_the_results": {"notes": ["With 2% less and more volume (steps of 0.02 in ln V), and the shape and atoms relaxed, the pressure changes by +1.30 and −1.18 GPa, which is a bulk modulus of 62.0 GPa. Each 1% of volume changes a by 0.37%, b by 0.38% and c by 0.27%, and the angles too.", "The r²SCAN+rVV10 gap changes by −38 meV when squeezed and by +36 meV when stretched, so dE/d ln V is 1.84 eV and dE/dP is −29.7 meV per GPa.", "The least direct gap changes by −52 meV when squeezed and by +48 meV when stretched, so its dE/d ln V is 2.50 eV and its dE/dP is −40.3 meV per GPa.", "The remaining notes are on the crystal's structure and ground state.", "At its size, the gap in r²SCAN+rVV10 is typically 20 to 40% too narrow, by our tests, and can be under half the real one."]}, "run_times": {"this_property": ["r²SCAN+rVV10 relaxation in a fixed cell, 7 runs (8 atoms, 200 k-points): from 10 s (1 step) to 36 s (5 steps) on 16 vCPUs (AMD EPYC), summing to 3.1 min.", "r²SCAN+rVV10 single point with band energies, 2 runs (8 atoms, 120 k-points, bands at 36 k-points): 25 to 28 s each on 4 vCPUs (AMD EPYC).", "r²SCAN+rVV10 single point with band energies (8 atoms, 120 k-points, bands at 54 k-points): 13 s on 16 vCPUs (AMD EPYC).", "Together these used 57 vCPU-minutes."]}}